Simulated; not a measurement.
{"reaction": "MoO2(NH2)2 → MoO2(NH2) + NH2", "what": "Loss of NH2 from diamidodioxomolybdenum as a radical, in the gas", "ligands": {"NH2": "amido"}, "about": "Each species is calculated as one uncharged molecule in vacuum, in its lowest form found, whatever its form in a real solid, liquid or vapour. Molecules are chosen to fill series, and some have never been made.", "series": ["Loss of NH2 from MO2(NH2)2 as a radical, in the gas", "Loss of X from MoO2X2 as a radical, in the gas"], "method": {"program": "The DFT code, in Gaussian basis sets, with all electrons and scalar relativity (X2C).", "structures": "Shapes, conformers and spins were searched with the learned potential OrbMol-v2. The lowest few of each spin were then relaxed in PBE0-D3(BJ), which also gave the harmonic vibrations. That used x2c-TZVPPall on C and H, and the energies' basis on other atoms.", "energies": "Single points on those structures, each with a search for lower electronic states, in x2c-TZVPPall (quadruple zeta from K on) with added diffuse functions, and with no counterpoise correction. Open shells are unrestricted, and so is a singlet where that lowers it. Each species has the spin that is lowest in ωB97M-V, which is the main method. ωB97M(2) is a double hybrid. Its second-order term can fail badly for a partly filled d shell, above all in the first row.", "CCSD(T)": "On restricted Hartree–Fock orbitals, in x2c-TZVPPall, plus MP2's change on going to x2c-QZVPPall with added diffuse functions. Hf to Hg instead have cc-pwCVTZ-PP and cc-pwCVQZ-PP, with core potentials. The valence is correlated, with any shells just under it, and the rest is frozen. It isn't extrapolated to a complete basis.", "thermal_terms": "An ideal gas at 1 bar, of rigid rotors with PBE0-D3(BJ)'s unscaled harmonic vibrations. The entropy of modes under about 100 cm⁻¹ is damped by Grimme's formula. Only one conformer counts, so entropies and free energies of floppy molecules are rough. All the methods share these terms, and the spin–orbit shift.", "charges_and_bond_orders": "Intrinsic charges and spin populations come from the DFT code's own form of intrinsic atomic orbitals, and bond orders are Wiberg–Mayer indices in similar orbitals.", "spin_orbit_coupling": "Its shift is that of self-consistent two-component PBE0, in a triple-zeta basis with spin–orbit core potentials on heavy atoms. A light degenerate radical has its first-order lowering instead, and a free F, Cl or Br atom has its hydride's shift plus that lowering (an atom's from the DFT code's built-in PBE atom)."}, "check_against_measurements": "This reaction counts as unchecked, as the check had too few cases like it. On 30 measured transition metals' bond enthalpies (nearly all to F, Cl or methyl, and none of them to Zr or Hf), ωB97M-V is off by a mean of 18 kJ/mol (4.8%), and passes the marks that were set beforehand.", "check_of_the_search": "Of 139 random reactions that were searched again, with 2.5 times the effort and other random starts, 0 of 263 species and 2 of 32 saddles came out over 4 kJ/mol lower. The largest fall in a barrier was 41 kJ/mol (13%). The reaction enthalpies moved by a mean of 0.1 kJ/mol (0.04%). That leaves out 1 whose repeat hadn't ended.", "products_less_reactants": {"enthalpy_at_298_K_kJ_per_mol": {"ωB97M-V": 365.3, "PBE0-D3(BJ)": 366.8, "r²SCAN-D4": 368.3, "ωB97M(2)": 372.7, "CCSD(T)": 365.2}, "agreement": "The 5 values agree on its sign. They span 7 kJ/mol, or 2% of ωB97M-V's.", "its_parts_kJ_per_mol": {"ωB97M-V electronic energy": 377.6, "spin–orbit shift": -0.1, "PBE0-D3(BJ) zero-point energy": -16.3, "heating to 298 K": 4.2}, "PBE0-D3(BJ)_entropy_at_298_K_J_per_mol_K": 169, "ωB97M-V_Gibbs_energy_at_1_bar_kJ_per_mol": {"298 K": 315, "500 K": 281, "700 K": 249}, "D3(BJ)_dispersion's_part_of_PBE0's_value_kJ_per_mol": 6.7}, "the_broken_bond_in_PBE0-D3(BJ)": {"ligand": "NH2", "distances_Å": {"Mo–N": 1.934}, "bond_order": 0.95, "relaxed_force_constant_N_per_m": 383, "ligand's_intrinsic_charge_e": -0.28, "ligand's_Bader_charge_e": -0.44, "electronic_energy_to_part_the_unrelaxed_fragments_kJ_per_mol": 399, "their_relaxation_afterwards_kJ_per_mol": {"the rest": -16, "the ligand": -5}}, "ceilings_on_the_rate": {"method": "A rough ceiling, as no path was searched: the equilibrium constant, times the rate at which the two products would rejoin if every collision of hard spheres 5 Å across did so, and at most kT/h. A barrier to rejoining, a change of spin or the need to line up makes the real rate lower, perhaps by powers of ten. It's the forward rate alone, in the high-pressure limit, so a small molecule at a reactor's pressure can be far slower, and a surface far faster. The rates aren't checked against measurements, and an error of 10 kJ/mol changes one 8-fold at 300 °C. The methods share their entropies, whose error can be tenfold too, and isn't in the spread.", "200 °C": {"log10_of_the_rate_per_s": {"ωB97M-V": -21.5, "PBE0-D3(BJ)": -21.7, "r²SCAN-D4": -21.9, "ωB97M(2)": -22.3, "CCSD(T)": -21.5}, "spread_across_methods_in_powers_of_ten": 0.8, "in_ωB97M-V": {"set_by": "the products' parting", "ΔH_kJ_per_mol": 364, "log10_of_the_prefactor_of_exp(−ΔH/RT)_per_s": 18.6}}, "300 °C": {"log10_of_the_rate_per_s": {"ωB97M-V": -14.6, "PBE0-D3(BJ)": -14.7, "r²SCAN-D4": -14.8, "ωB97M(2)": -15.2, "CCSD(T)": -14.6}, "spread_across_methods_in_powers_of_ten": 0.7, "in_ωB97M-V": {"set_by": "the products' parting", "ΔH_kJ_per_mol": 363, "log10_of_the_prefactor_of_exp(−ΔH/RT)_per_s": 18.5}}, "400 °C": {"log10_of_the_rate_per_s": {"ωB97M-V": -9.7, "PBE0-D3(BJ)": -9.8, "r²SCAN-D4": -9.9, "ωB97M(2)": -10.3, "CCSD(T)": -9.7}, "spread_across_methods_in_powers_of_ten": 0.6, "in_ωB97M-V": {"set_by": "the products' parting", "ΔH_kJ_per_mol": 361, "log10_of_the_prefactor_of_exp(−ΔH/RT)_per_s": 18.3}}}, "species": [{"species": "MoO2(NH2)2", "name": "diamidodioxomolybdenum", "formula": "H4MoN2O2", "spin": "singlet", "starts_relaxed": {"by the learned potential": 32, "by DFT, until clearly higher": 1}, "in_PBE0-D3(BJ)": {"bonds_to_the_centre": [{"ligand": "O", "count": 2, "distances_Å": {"Mo–O": 1.68}, "bond_order": 1.77, "relaxed_force_constant_N_per_m": 818, "ligand's_intrinsic_charge_e": -0.58}, {"ligand": "NH2", "count": 2, "distances_Å": {"Mo–N": 1.934}, "bond_order": 0.95, "relaxed_force_constant_N_per_m": 383, "ligand's_intrinsic_charge_e": -0.28}], "angles_degrees": {"N–Mo–N": [111], "N–Mo–O": [108], "O–Mo–O": [114]}, "centre's_charge_e": {"intrinsic": 1.72, "Bader": 2.6}, "dipole_moment_D": 3.91, "highest_filled_level_eV": -7.7, "orbital_gap_eV": 5.87, "zero_point_energy_kJ_per_mol": 149.3, "entropy_at_298_K_J_per_mol_K": 344, "strongest_harmonic_infrared_bands_[cm⁻¹,km/mol]": [[368, 297], [704, 256], [1018, 279], [1043, 92], [3591, 176]], "atoms_Å": "Mo 0.000 0.000 0.000; O 1.030 -0.647 1.159; O 0.520 -0.215 -1.583; N -0.140 1.902 0.326; H -0.272 2.588 -0.400; H 0.028 2.333 1.221; N -1.719 -0.868 0.182; H -2.343 -1.046 -0.589; H -2.042 -1.302 1.032"}}, {"species": "MoO2(NH2)", "name": "amidodioxomolybdenum", "formula": "H2MoNO2", "spin": "doublet", "⟨S²⟩_in_ωB97M-V": 0.755, "starts_relaxed": {"by the learned potential": 24, "by DFT, until clearly higher": 5}, "in_PBE0-D3(BJ)": {"bonds_to_the_centre": [{"ligand": "O", "count": 2, "distances_Å": {"Mo–O": 1.683}, "bond_order": 1.83, "relaxed_force_constant_N_per_m": 798, "ligand's_intrinsic_charge_e": -0.59}, {"ligand": "NH2", "count": 1, "distances_Å": {"Mo–N": 1.932}, "bond_order": 1.03, "relaxed_force_constant_N_per_m": 379, "ligand's_intrinsic_charge_e": -0.27}], "angles_degrees": {"N–Mo–O": [118], "O–Mo–O": [116]}, "centre's_charge_e": {"intrinsic": 1.45, "Bader": 2.18}, "centre's_intrinsic_spin_population": 1.01, "dipole_moment_D": 4.33, "highest_filled_level_eV": -6.81, "orbital_gap_eV": 3.84, "zero_point_energy_kJ_per_mol": 82.6, "entropy_at_298_K_J_per_mol_K": 318, "strongest_harmonic_infrared_bands_[cm⁻¹,km/mol]": [[603, 119], [707, 74], [994, 307], [1036, 95], [3561, 86]], "atoms_Å": "Mo 0.000 0.000 0.000; O 0.371 -1.574 -0.469; O 1.306 1.043 0.203; N -1.550 0.266 1.123; H -1.677 1.058 1.738; H -2.220 -0.456 1.351"}}, {"species": "NH2", "name": "aminyl radical", "formula": "H2N", "smiles": "[NH2]", "spin": "doublet", "⟨S²⟩_in_ωB97M-V": 0.753}], "run_times": ["search over shapes, conformers and spins, with the learned potential OrbMol-v2, 3 runs (3 to 9 atoms): 13 to 54 s each on 4 vCPUs (AMD EPYC).", "PBE0-D3(BJ) relaxations and vibrations, in the DFT code, 3 runs (3 to 9 atoms): 11 to 406 s each on 4 vCPUs (AMD EPYC).", "single points in four functionals, with PBE0's charges and bond orders, in the DFT code, 3 runs (3 to 9 atoms): 13 to 65 s each on 4 vCPUs (AMD EPYC).", "PBE0 single points without and with spin–orbit coupling, in the DFT code, 3 runs (3 to 9 atoms): 6 to 24 s each on 4 vCPUs (AMD EPYC).", "CCSD(T) in a triple-zeta basis, and MP2 in a quadruple-zeta one, in the DFT code (9 atoms): 25 s on 16 vCPUs (AMD EPYC).", "CCSD(T) in a triple-zeta basis, and MP2 in a quadruple-zeta one, in the DFT code (6 atoms): 83 s on 8 vCPUs (AMD EPYC).", "CCSD(T) in a triple-zeta basis, and MP2 in a quadruple-zeta one, in the DFT code (3 atoms): 6 s on 4 vCPUs (AMD EPYC).", "PBE0-D3(BJ) single points of the two unrelaxed fragments, in the DFT code (6 atoms): 8 s on 4 vCPUs (AMD EPYC)."]}